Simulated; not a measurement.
{"series": "Capture at the levels of S_Zn in zinc-blende ZnS", "what_changes": "the charge", "about": "These values are gathered from the members' own records, and the series may have further members that aren't given here. A pair of members is compared in the methods that have both. The methods disagree on it if two put it in opposite orders, each by more than any stated margin, and it's otherwise too close to tell if one is within that margin. Signs are counted likewise. A percentage is null where the mean size is within the margin. Agreement between methods doesn't show that they're right.", "quantities": [{"quantity": "the level above the valence band, in eV", "methods_and_checks": ["DFT, in supercells of 120 to 224 sites, with the screened hybrid HSE06, r²SCAN with 1/ε∞ of exact exchange (DD-r²SCAN), the middle-range hybrid HISS and plain r²SCAN. Each has its own band edges and its own curves, along the line between the two charges' minima. A small v is a vacancy. HSE06's levels passed their lab check, missing 55 measured ones, mostly in Si, Ge and GaN, by 0.13 eV on average (10% of the gap), while HISS's and r²SCAN's failed it. HSE06's differences within a host missed by 0.14 eV, nearly their own mean size, its only three in oxides were about 0.4 eV too shallow, and no gate oxide or silicon nitride was checked."], "members": [{"member": "(+2/+1)", "note": "Its own record has further notes. It's outside the gap in r²SCAN.", "HSE06": 0.25, "DD-r²SCAN": 0.38, "HISS": 0.56}, {"member": "(+1/0)", "note": "Its own record has further notes.", "HSE06": 0.69, "DD-r²SCAN": 0.9, "HISS": 0.89, "r²SCAN": 0.29}, {"member": "(0/-1)", "note": "Its own record has further notes.", "HSE06": 1.99, "DD-r²SCAN": 2.1, "HISS": 2.2, "r²SCAN": 1.49}], "agreement": {"margin": 0.03, "all methods": {"on_each_member's_sign": {"agree": 3, "disagree": 0}, "on_each_pair's_order": {"agree": 3, "disagree": 0}}, "DD-r²SCAN against HSE06": {"on_each_member's_sign": {"agree": 3, "disagree": 0}, "on_each_pair's_order": {"agree": 3, "disagree": 0}, "mean_difference": 0.15, "mean_absolute_difference_as_percent_of_the_mean_size": 15.4, "mean_absolute_difference_in_changes_between_members_as_percent_of_their_mean_size": 5.7}, "HISS against HSE06": {"on_each_member's_sign": {"agree": 3, "disagree": 0}, "on_each_pair's_order": {"agree": 3, "disagree": 0}, "mean_difference": 0.24, "mean_absolute_difference_as_percent_of_the_mean_size": 24.6, "mean_absolute_difference_in_changes_between_members_as_percent_of_their_mean_size": 6.3}, "r²SCAN against HSE06": {"on_each_member's_sign": {"agree": 2, "disagree": 0}, "on_each_pair's_order": {"disagree": 0}, "mean_difference": -0.45, "mean_absolute_difference_as_percent_of_the_mean_size": 33.6, "mean_absolute_difference_in_changes_between_members_as_percent_of_their_mean_size": 7.7}}}, {"quantity": "the mean of the two charges' relaxation energies, in eV", "methods_and_checks": ["DFT, in supercells of 120 to 224 sites, with the screened hybrid HSE06, r²SCAN with 1/ε∞ of exact exchange (DD-r²SCAN), the middle-range hybrid HISS and plain r²SCAN. Each has its own band edges and its own curves, along the line between the two charges' minima. A small v is a vacancy. These missed their lab check: 20 in HSE06, mostly in GaN, were too large by 0.17 eV on average (53% of their mean), as an offset and not a factor, though changes within a host were good to 28%."], "members": [{"member": "(+2/+1)", "note": "Its own record has further notes.", "HSE06": 0.88, "DD-r²SCAN": 0.9, "HISS": 1.19}, {"member": "(+1/0)", "note": "Its own record has further notes. In r²SCAN the relaxation energy of S_Zn(+1) is from a calculated point that the curves leave out, where the carrier has partly spread.", "HSE06": 0.56, "DD-r²SCAN": 0.56, "HISS": 0.64}, {"member": "(0/-1)", "note": "Its own record has further notes.", "HSE06": 1.1, "DD-r²SCAN": 1.12, "HISS": 1.33, "r²SCAN": 1.04}]}, {"quantity": "the classical barrier to capturing a hole, in eV, where the level is in the gap and the curves give one under 2.5", "methods_and_checks": ["DFT, in supercells of 120 to 224 sites, with the screened hybrid HSE06, r²SCAN with 1/ε∞ of exact exchange (DD-r²SCAN), the middle-range hybrid HISS and plain r²SCAN. Each has its own band edges and its own curves, along the line between the two charges' minima. A small v is a vacancy. These missed their lab check: half of 16 in HSE06 were 0.12 to 2.3 eV where the measured activation energy is under 0.09, so a high one doesn't show that the real capture is slow."], "members": [{"member": "(+2/+1)", "note": "Its own record has further notes.", "HSE06": 0.09, "DD-r²SCAN": 0.02, "HISS": 0.09}, {"member": "(+1/0)", "note": "Its own record has further notes. HSE06's, DD-r²SCAN's, HISS's and r²SCAN's rest on an extended curve.", "HSE06": 0.0, "DD-r²SCAN": 0.06, "HISS": 0.03, "r²SCAN": 0.03}, {"member": "(0/-1)", "note": "Its own record has further notes. HSE06's is 0.4 to 0.7, by where the extension begins."}], "agreement": {"margin": 0.03, "all methods": {"on_each_member's_sign": {"agree": 0, "disagree": 0, "too_close_to_tell": 2}, "on_each_pair's_order": {"agree": 0}}, "DD-r²SCAN against HSE06": {"on_each_member's_sign": {"agree": 0, "disagree": 0, "too_close_to_tell": 2}, "on_each_pair's_order": {"agree": 0}, "mean_difference": -0.005, "mean_absolute_difference_as_percent_of_the_mean_size": 144.4, "mean_absolute_difference_in_changes_between_members_as_percent_of_their_mean_size": 144.4}, "HISS against HSE06": {"on_each_member's_sign": {"disagree": 0}, "on_each_pair's_order": {"disagree": 0}, "mean_difference": 0.015, "mean_absolute_difference_as_percent_of_the_mean_size": 33.3, "mean_absolute_difference_in_changes_between_members_as_percent_of_their_mean_size": 33.3}}}]}